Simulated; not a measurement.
{"formula": "YPSe4", "space_group": "P-1", "property": "band gap", "method": {"name": "HSE06, without phonons or spin–orbit coupling, but for the values that name the coupling", "program": "dft", "known_error": "In our tests on 150 semiconductors to which it gave 1 to 4 eV, HSE06 missed the measured gap by 0.3 eV on average, and was up to about 1 eV too narrow in ionic ones."}, "notes": ["HSE06's band edges were sought on its k-mesh, at points where the ground state's bands lie at or near their edges, and where its own levels pointed to a narrower gap. So a place that symmetry doesn't fix is usually taken from those bands, and is only rough.", "Coordinates of k are in the reciprocal axes of the conventional cell."], "structure": {"cell": {"a": 6.676, "b": 6.862, "c": 7.138, "alpha": 85.67, "beta": 87.79, "gamma": 83.23}, "sites": [["Y", "2i", 0.2076, 0.2061, 0.0648], ["P", "2i", 0.3048, 0.7625, 0.7968], ["Se", "2i", 0.0861, 0.0282, 0.7352], ["Se", "2i", 0.1123, 0.5257, 0.7595], ["Se", "2i", 0.3857, 0.7688, 0.0966], ["Se", "2i", 0.4287, 0.258, 0.386]], "relaxed_in": "r²SCAN+rVV10", "starting_structure": "a calculated one from the Open Quantum Materials Database"}, "values": {"band_gap_eV": 1.99, "gap_type": "indirect", "valence_top_at": "near k = (−0.35, 0.04, 0.14)", "conduction_bottom_at": "near k = (0.07, 0.01, 0.3)", "least_direct_gap_eV": 2.06, "least_direct_gap_at": "near k = (0.1, 0.01, 0.39)", "band_gap_with_spin_orbit_eV": 1.98}, "ground_state": {"method": "r²SCAN+rVV10", "program": "dft", "energy_above_hull_meV_per_atom": 0, "band_gap_eV": 1.46, "magnetic_order": "none"}, "notes_on_the_results": {"notes": ["The gap with spin–orbit coupling is HSE06's, less the 0.01 eV that the coupling takes from the gap in r²SCAN on this structure."]}, "run_times": {"this_property": ["HSE06 single point with band energies (12 atoms, 48 k-points, bands at 8 k-points): 31 s on 32 vCPUs (AMD EPYC).", "r²SCAN single point (12 atoms, 36 k-points): 13 s on 4 vCPUs (AMD EPYC).", "r²SCAN single point (12 atoms, 140 k-points): 12 s on 16 vCPUs (AMD EPYC).", "r²SCAN single point with band energies, 3 runs (12 atoms, 36 k-points): from 9 s (bands at 45 k-points) to 14 s (bands at 131 k-points) on 16 vCPUs (AMD EPYC), summing to 34 s.", "r²SCAN+SOC single point with band energies (12 atoms, 36 k-points, with a search for the band edges over many further k-points): 32 s on 16 vCPUs (AMD EPYC).", "Together these used 38 vCPU-minutes.", "Of these, the runs added for a study of the band edges with spin–orbit coupling (methods run: r²SCAN, r²SCAN+SOC) used 22 vCPU-minutes.", "A calculation may also rest on runs that weren't added for it."]}}